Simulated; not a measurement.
{"formula": "PdP2", "space_group": "C2/c", "property": "Seebeck coefficient against doping and temperature", "of": {"carriers": "holes"}, "method": {"name": "Boltzmann equation at a constant relaxation time, on r²SCAN's bands with spin–orbit coupling", "program": "The DFT code and BoltzTraP2 26.3.1", "known_error": "In our tests on 18 doped crystals with gaps under 1 eV in r²SCAN, it missed 76 measured coefficients by 24 μV/K in the median, and nine in ten by under 100."}, "notes": ["BoltzTraP2 interpolated the bands from 641 k-points that symmetry leaves distinct, and misses further points near the edges by about 1 meV.", "The undoped values hang on the gap, and the coefficient above all on the assumption that electrons and holes have the same relaxation time. At 300 K they hold only for a perfect crystal, since a real one's defects can outnumber so few carriers. At 300 K the coefficient can be tens of μV/K off, since the sums count no state over 18 kT from the Fermi level.", "Each mass is that of one parabolic band with as many holes and the same conductivity or Seebeck coefficient. Those are of the holes alone, and count the undoped crystal's own among them.", "The values without an axis are for grains of all orientations side by side. In so low a symmetry the axes are the conductivity's principal ones, which are found anew at each doping and temperature.", "While one sign of carrier conducts, the coefficient depends on how the relaxation time changes with energy, and not on its length. The second set of values has scattering in proportion to the density of states, which in doped crystals missed measurements by more, nearly always falling short, and sometimes had the wrong sign.", "The highest power factor is sought among the dopings of 10¹⁷ to 10²¹ per cm³ that give the coefficient the carriers' own sign, and leave the Fermi level within 0.5 eV of the gap.", "Doping only moves the Fermi level in the static crystal's bands, which is crude at 10²¹ per cm³. Phonon drag and polarons are left out, and whether the crystal can be so doped or so heated isn't calculated."], "caution": "Some of these results are doubtful; see the notes after them.", "values": {"net_doping_per_cm3": [1e+18, 1e+19, 1e+20, 1e+21], "seebeck_coefficient_microvolt_per_K": {"300 K": [612, 415, 224, 76], "600 K": [249, 494, 307, 123], "900 K": [-107, 157, 338, 153]}, "seebeck_coefficient_with_scattering_by_density_of_states_microvolt_per_K": {"300 K": [561, 364, 178, 62], "600 K": [-269, 411, 268, 110], "900 K": [-264, -137, 286, 138]}, "seebeck_coefficient_by_axis_microvolt_per_K": {"best conducting": {"300 K": [622, 425, 233, 79], "600 K": [359, 504, 313, 123], "900 K": [-49, 276, 343, 152]}, "second": {"300 K": [590, 392, 201, 60], "600 K": [495, 476, 283, 111], "900 K": [-291, 286, 326, 147]}, "third": {"300 K": [663, 466, 273, 107], "600 K": [-380, 468, 359, 159], "900 K": [52, -297, 325, 189]}}, "conductivity_over_relaxation_time_1e18_per_ohm_m_s": {"300 K": [0.04, 0.4, 4.0, 42], "600 K": [0.073, 0.41, 4.1, 42], "900 K": [0.82, 0.83, 4.1, 41]}, "conductivity_over_relaxation_time_by_axis_1e18_per_ohm_m_s": {"best conducting": {"300 K": [0.073, 0.74, 7.6, 89], "600 K": [0.13, 0.82, 8.2, 87], "900 K": [1.3, 1.4, 8.4, 84]}, "second": {"300 K": [0.042, 0.42, 4.0, 30], "600 K": [0.049, 0.35, 3.4, 29], "900 K": [0.76, 0.53, 3.2, 29]}, "third": {"300 K": [0.004, 0.04, 0.44, 7.6], "600 K": [0.042, 0.069, 0.67, 8.8], "900 K": [0.42, 0.52, 0.89, 9.8]}}, "undoped_seebeck_coefficient_microvolt_per_K": {"300 K": -511, "600 K": -228, "900 K": -136}, "undoped_seebeck_coefficient_with_scattering_by_density_of_states_microvolt_per_K": {"300 K": -895, "600 K": -435, "900 K": -271}, "undoped_seebeck_coefficient_by_axis_microvolt_per_K": {"best conducting": {"300 K": -720, "600 K": -269, "900 K": -99}, "second": {"300 K": -490, "600 K": -321, "900 K": -277}, "third": {"300 K": 536, "600 K": 139, "900 K": 17}}, "undoped_conductivity_over_relaxation_time_1e18_per_ohm_m_s": {"300 K": 0.00013, "600 K": 0.075, "900 K": 0.83}, "undoped_conductivity_over_relaxation_time_by_axis_1e18_per_ohm_m_s": {"best conducting": {"300 K": 0.00023, "600 K": 0.13, "900 K": 1.3}, "second": {"300 K": 0.0001, "600 K": 0.067, "900 K": 0.79}, "third": {"300 K": 4.5e-05, "600 K": 0.031, "900 K": 0.42}}, "undoped_carriers_of_each_sign_per_cm3": {"300 K": 730000000000000.0, "600 K": 5.2e+17, "900 K": 6.7e+18}, "fermi_level_below_the_valence_band_top_eV": {"300 K": [-0.12, -0.06, 0.01, 0.14], "600 K": [-0.28, -0.17, -0.05, 0.13], "900 K": [-0.33, -0.28, -0.12, 0.11]}, "conductivity_mass_in_electron_masses": {"300 K": [0.71, 0.71, 0.7, 0.67], "600 K": [0.69, 0.69, 0.69, 0.68], "900 K": [0.69, 0.69, 0.69, 0.69]}, "seebeck_mass_in_electron_masses": {"300 K": [2.5, 2.5, 2.5, 2.6], "600 K": [2.5, 2.5, 2.5, 2.3], "900 K": [2.3, 2.3, 2.3, 2.1]}, "highest_power_factor_over_relaxation_time_1e10_W_per_m_K2_s": {"300 K": 27, "600 K": 66, "900 K": 96}, "doping_at_that_power_factor_per_cm3": {"300 K": 6e+20, "600 K": 7e+20, "900 K": 9e+20}, "seebeck_coefficient_at_that_power_factor_microvolt_per_K": {"300 K": 107, "600 K": 152, "900 K": 166}, "gap_of_these_bands_eV": 0.55}, "structure": {"cell": {"a": 6.894, "b": 5.864, "c": 5.887, "beta": 121.67}, "sites": [["Pd", "4c", 0.25, 0.25, 0], ["P", "8f", 0.1862, 0.1241, 0.334]], "relaxed_in": "r²SCAN", "starting_structure": "a calculated one from the Materials Project"}, "ground_state": {"method": "r²SCAN", "program": "dft", "energy_above_hull_meV_per_atom": 0, "magnetic_order": "none"}, "notes_on_the_results": {"notes": ["The undoped crystal's own electrons and holes change the coefficient by 10 μV/K or more up to 10¹⁸ per cm³ at 600 K and up to 10¹⁹ at 900 K, and the second set's often at heavier doping and lower temperature too. Those values, of which some even have their sign reversed, hang on the gap, and on giving electrons and holes the same relaxation time. r²SCAN usually makes a gap too narrow. HSE06 gives these bands a gap of 0.99 eV.", "The bands have a gap of 0.55 eV, against a gap of 0.56 eV without spin–orbit coupling.", "Within 0.3 eV of their top, the valence bands have maxima at a point near k = (0.01, 0.36, −0.01) (2 valleys). Here k is in the reciprocal axes of the conventional cell. Valleys with a barrier of under 15 meV between them count as one.", "The remaining notes are on the crystal's structure and ground state.", "At its size, the gap in r²SCAN is typically 20 to 40% too narrow, by our tests, and can be under half the real one."]}, "run_times": {"this_property": ["r²SCAN+SOC single point with band energies, 3 runs (6 atoms, 175 k-points): from 14 s (bands at 114 k-points) to 19 s (bands at 266 k-points) on 16 vCPUs (AMD EPYC), summing to 50 s.", "BoltzTraP2, band interpolation and Boltzmann transport (6 atoms, 6 bands, 641 irreducible k-points): 11 s on 4 vCPUs (AMD EPYC).", "BoltzTraP2, band interpolation and search for valleys (6 atoms, 6 bands, 641 irreducible k-points): 7 s on 4 vCPUs (AMD EPYC).", "Together these used 15 vCPU-minutes."]}}